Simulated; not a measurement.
{"formula": "La4Cu3MoO12", "space_group": "P2_1/m", "property": "electric field gradients and quadrupole couplings", "method": {"name": "r²SCAN+U (U = 3 eV on Cu and 2.7 eV on Mo)", "program": "dft", "known_error": "In our tests on 74 crystals, none a known magnet or with a U, 83 quadrupole couplings lay typically 10% from the measured ones, but small ones can be far off, and in four salts with nearly degenerate d orbitals Fe's Mössbauer splittings were mostly 1.6 to 3 times too large."}, "notes": ["The gradients are for atoms at rest. Vzz is the tensor's principal value of largest size. A coupling is the size of eQVzz/h, for the isotope's tabulated quadrupole moment Q (Stone, IAEA, INDC(NDS)-0833, 2021). A site's number counts its element's sites in the structure's order.", "The gradients are those of the magnetic state, whose order, uneven filling of the orbitals or slight distortion can give a site a gradient or an asymmetry that the structure's symmetry forbids. Where it makes a site's atoms differ, the largest is given. An NQR line leaves out the hyperfine field of that order, which would split it.", "The remaining notes are on the crystal's structure and ground state.", "A non-collinear magnetic order, of which none was calculated, may be lower.", "In our tests on ten oxides and oxychlorides of divalent Cu, the gap in r²SCAN with a U missed measured ones by 0.4 eV on average, and was from 1.0 too narrow to 0.4 too wide.", "r²SCAN+U can choose the wrong magnetic order, or give one to a crystal that really has none."], "caution": "The crystal's structure or ground state is in some doubt; see the notes after the results.", "structure": {"cell": {"a": 6.884, "b": 10.947, "c": 7.93, "beta": 90.06}, "sites": [["La", "4f", 0.2386, 0.0005, 0.1303], ["La", "4f", 0.2501, 0.0009, 0.6201], ["Cu", "2e", 0.4589, 0.25, 0.3693], ["Cu", "2e", 0.8884, 0.25, 0.1589], ["Cu", "2e", 0.8913, 0.25, 0.5902], ["Mo", "2e", 0.419, 0.25, 0.8769], ["O", "2e", 0.287, 0.25, 0.0757], ["O", "2e", 0.2876, 0.25, 0.6786], ["O", "2e", 0.684, 0.25, 0.8747], ["O", "2e", 0.7454, 0.25, 0.3752], ["O", "4f", 0.0832, 0.5843, 0.8731], ["O", "4f", 0.0828, 0.585, 0.377], ["O", "4f", 0.4142, 0.0846, 0.3736], ["O", "4f", 0.4187, 0.0761, 0.8771]], "relaxed_in": "r²SCAN+U (U = 3 eV on Cu and 2.7 eV on Mo)", "starting_structure": "a measured one from the Crystallography Open Database"}, "values": {"sites": {"La1": {"Vzz_1e21_V_per_m2": 19.3, "asymmetry": 0.04, "isotope": "139La", "quadrupole_coupling_size_MHz": 95.9, "highest_NQR_line_MHz": 20.6}, "La2": {"Vzz_1e21_V_per_m2": 17.1, "asymmetry": 0.06, "isotope": "139La", "quadrupole_coupling_size_MHz": 85.1, "highest_NQR_line_MHz": 18.2}, "Cu1": {"Vzz_1e21_V_per_m2": -9.04, "asymmetry": 0.15, "Vzz_axis": "along c", "isotope": "63Cu", "quadrupole_coupling_size_MHz": 48.1, "highest_NQR_line_MHz": 24.1}, "Cu2": {"Vzz_1e21_V_per_m2": -8.39, "asymmetry": 0.53, "Vzz_axis": "at 88° to its shortest bond (to O)", "isotope": "63Cu", "quadrupole_coupling_size_MHz": 44.6, "highest_NQR_line_MHz": 23.3}, "Cu3": {"Vzz_1e21_V_per_m2": -8.04, "asymmetry": 0.63, "Vzz_axis": "at 88° to its shortest bond (to O)", "isotope": "63Cu", "quadrupole_coupling_size_MHz": 42.8, "highest_NQR_line_MHz": 22.8}, "Mo": {"Vzz_1e21_V_per_m2": -8.3, "asymmetry": 0.14, "isotope": "95Mo", "quadrupole_coupling_size_MHz": 4.41, "highest_NQR_line_MHz": 1.32}, "O1": {"Vzz_1e21_V_per_m2": 3.03, "asymmetry": 0.02, "isotope": "17O", "quadrupole_coupling_size_MHz": 1.87, "highest_NQR_line_MHz": 0.562}, "O2": {"Vzz_1e21_V_per_m2": 3.0, "asymmetry": 0.05, "isotope": "17O", "quadrupole_coupling_size_MHz": 1.86, "highest_NQR_line_MHz": 0.557}, "O3": {"Vzz_1e21_V_per_m2": 2.86, "asymmetry": 0.19, "isotope": "17O", "quadrupole_coupling_size_MHz": 1.77, "highest_NQR_line_MHz": 0.528}, "O4": {"Vzz_1e21_V_per_m2": -10.3, "asymmetry": 0.34, "isotope": "17O", "quadrupole_coupling_size_MHz": 6.37, "highest_NQR_line_MHz": 1.87}, "O5": {"Vzz_1e21_V_per_m2": 5.51, "asymmetry": 0.1, "isotope": "17O", "quadrupole_coupling_size_MHz": 3.41, "highest_NQR_line_MHz": 1.02}, "O6": {"Vzz_1e21_V_per_m2": 5.36, "asymmetry": 0.04, "isotope": "17O", "quadrupole_coupling_size_MHz": 3.32, "highest_NQR_line_MHz": 0.996}, "O7": {"Vzz_1e21_V_per_m2": 5.65, "asymmetry": 0.24, "isotope": "17O", "quadrupole_coupling_size_MHz": 3.49, "highest_NQR_line_MHz": 1.04}, "O8": {"Vzz_1e21_V_per_m2": -0.52, "asymmetry": 0.64, "isotope": "17O", "quadrupole_coupling_size_MHz": 0.322, "highest_NQR_line_MHz": 0.091}}}, "ground_state": {"method": "r²SCAN+U", "program": "dft", "energy_above_hull_meV_per_atom": 16, "magnetic_order": "antiferromagnetic", "kind_of_order_is_decided_in_this_method": false}, "notes_on_the_results": {"notes": ["By Löwdin's projections, Cu1's d orbitals hold 9.29 electrons, and dxy + dx²−y² − (dxz + dyz)/2 − dz² is −0.57, with z along the axis of Vzz; Cu2's d orbitals hold 9.29 electrons, and dxy + dx²−y² − (dxz + dyz)/2 − dz² is −0.57, with z along the axis of Vzz; Cu3's d orbitals hold 9.29 electrons, and dxy + dx²−y² − (dxz + dyz)/2 − dz² is −0.57, with z along the axis of Vzz. These counts move charge from anions to cations, so they compare only between sites with like neighbours, and to about 0.03 electron. A positive imbalance makes Vzz more positive, but uneven p orbitals, which aren't counted, often outweigh it.", "The remaining notes are on the crystal's structure and ground state.", "The crystal's relaxation began in space group Pm with 40 atoms in the primitive cell, and ended within 0.03 Å of the higher symmetry of space group P2_1/m.", "The magnetic order is undecided, since the lowest states are too close to rank with confidence.", "The electrons with a U may settle in several states, and this is the lowest that a search found in this cell."]}, "run_times": {"this_property": ["r²SCAN+U single point with electric field gradients (40 atoms, 72 k-points, spin-polarised): 2.7 min on 16 vCPUs (AMD EPYC).", "r²SCAN+U single point (40 atoms, 72 k-points, spin-polarised): 3.1 min on 16 vCPUs (AMD EPYC).", "Together these used 94 vCPU-minutes."]}}